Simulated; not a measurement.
{"film": "amorphous InGaZnO₄ of low density (4.75 g/cm³)", "atoms_in_a_cell": {"In": 24, "Ga": 24, "Zn": 24, "O": 96}, "method": "Plane-wave PAW calculations in our DFT code, on periodic amorphous cells of about 72 metal atoms, which a learned potential quenched and r²SCAN relaxed. The other methods are single points there, and the nuclei are at rest. DD-PBE0 has 1/ε∞ of exact exchange, and HISS is a double range-separated hybrid. DD-RSH-CAM has Thomas and Fermi's range here, counting the d shells, which isn't fitted to ε(q) as the published method's is. In the gaps that share is 0.337 and that range 1.24 Å⁻¹, while for ε∞ DD-PBE0's share is 1.11 over r²SCAN's ε∞ of the cell. The structures are from the one k-point (¼, ¼, ¼), and the levels and masses from a 2×2×2 mesh that includes Γ. Permittivities are by perturbation theory, with the field on a shifted 2×2×2 mesh. The middle of the smooth cutoff is at 540 eV, or 510 in the hybrids and 570 in TASK, and the ageing's trials were at 330.", "film's_making": "The film is modelled by 8 cubic, periodic and stoichiometric cells of 168 atoms, with no surface and no hydrogen of their own. A learned potential cooled each from a melt, at 10 K/ps from 1,900 to 700 K, in a swollen box that it then released, which left it less dense, with wider voids. r²SCAN relaxed the cells to zero pressure, though a cube keeps a shear stress of about 1 GPa, and aged them: it put a vacancy (neutral, and +2) or a proton at each O, or a hydride beside each metal atom, relaxed, undid that and relaxed again, and kept any form that was over 0.04 eV lower with no O–O or metal–metal bond. A wider search can still find lower ones. A sputtered or ALD film isn't made so, and its structure may differ.", "definitions": "The gap is from the highest filled level to the lowest empty one. The former is a localised tail state, so it isn't a Tauc gap. An edge's zero is the electrostatic potential within 0.5 Å of the O nuclei, less the free atom's, as a mean. It depends on the PAW datasets, so only changes between films in one method mean anything. Those aren't band offsets, since the zero moves with O's neighbours, as a core level does. The mass is the mean of three at the conduction band's minimum, with no carriers. The ions' part is harmonic and at fixed strain, and one soft mode can raise it greatly, so a film's is its cells' median. A metal atom is bonded to each O within 2.65 Å for In, 2.4 for Ga and 2.5 for Zn. The number of atoms that a state is spread over is the inverse of the sum of their shares' squares. Bragg strength is the mean of the three largest |⟨exp(ik·r)⟩|², and crystal-like atoms are counted by Steinhardt's q₆, each for the more ordered of the cations and the anions. A cell that passed 0.35 or 25% was dropped.", "known_errors": "In one cell of InGaZnO₄, Γ alone gave gaps within 0.05 eV (1.1%) of this mesh's in r²SCAN, TASK, HSE06, PBE0, DD-RSH-CAM and G₀W₀, and finer meshes raised r²SCAN's ε∞ by 0.4%. G₀W₀'s gap there, at Γ, was 21% wider from HSE06 than from r²SCAN. Before any ageing, eight cells of InGaZnO₄ that were three times as large had mean gaps at Γ 11 ± 4% narrower in r²SCAN and 7 ± 2% in HSE06 than eight of this size (with standard errors). So the gap isn't converged in size, probably since a larger cell holds a deeper tail state. In r²SCAN those cells were 1.3 ± 0.8% denser, and their mean bonds 0.1 to 0.2% longer. For ten cells drawn at random across the films, r²SCAN in VASP (at 600 eV, with its own PAW datasets) gave gaps at Γ 1.2 to 2.7% narrower than our DFT code's, and pressures of 0.8 to 1.1 GPa, which our DFT code's stiffnesses turn into 0.8 to 1.2% more volume. With harder datasets, at 750 eV and Γ alone, one of them had −0.6 GPa.", "lab_check": "Against measured films, r²SCAN's densities of InGaZnO₄, In₂O₃ and Ga₂O₃ were 2.3% off and the peaks of six bond lengths 0.9% (root mean squares), within our bars of 5 and 2%. Ten measured gaps, of eight compositions from In:Ga:Zn 1:0:1 to Ga₂O₃, were compared with the nearest of ours. On average HSE06's were 21% too narrow, which misses our bar of 15%, r²SCAN's 56%, TASK's 25% and those of G₀W₀ on r²SCAN 6%, while HISS's were 8% too wide, DD-PBE0's 9% and DD-RSH-CAM's 34%. A measured gap is an extrapolated onset, which leaves out the tail states that set these. HSE06's changes with composition were off by 18% of the measured changes (0.14 eV), within our bar of 50%. With no bar set, for InGaZnO₄ and Ga₂O₃ the root of DD-PBE0's ε∞ was 3 to 5% under the refractive index at 620 to 980 nm, and that ε∞ with the ions' part was 1 and 10% over the static permittivity. The masses and edges weren't checked.", "cell": 5, "structure_in_r²SCAN": {"cube's_side_Å": 13.7735, "positions_Å": ["In 5.631 6.603 12.058", "In 2.404 8.461 12.555", "In 8.017 1.425 2.372", "In 0.563 7.864 9.744", "In 11.631 7.409 11.059", "In 0.206 4.245 5.965", "In 8.251 9.995 5.895", "In 10.281 1.030 13.289", "In 4.040 7.729 1.649", "In 0.346 0.810 5.708", "In 5.537 4.961 5.765", "In 2.400 13.554 2.892", "In 2.655 5.447 3.662", "In 10.593 8.924 0.681", "In 5.874 7.749 7.458", "In 13.065 4.797 9.803", "In 11.417 4.586 13.207", "In 8.565 11.392 8.800", "In 9.962 12.050 2.985", "In 11.153 3.470 4.514", "In 4.410 8.561 4.724", "In 5.604 9.843 13.464", "In 8.221 4.242 13.683", "In 6.095 10.053 10.244", "Ga 3.252 2.518 5.101", "Ga 11.715 2.445 7.656", "Ga 4.874 3.256 12.650", "Ga 9.344 0.303 10.642", "Ga 6.086 12.717 7.767", "Ga 13.150 1.523 0.197", "Ga 3.799 10.870 3.300", "Ga 1.892 10.778 0.621", "Ga 7.498 7.146 0.825", "Ga 10.924 5.759 2.091", "Ga 5.043 12.980 11.893", "Ga 2.634 5.190 0.664", "Ga 7.519 7.543 4.388", "Ga 12.967 9.392 12.806", "Ga 10.416 0.769 5.288", "Ga 4.821 4.624 9.038", "Ga 7.390 5.768 8.959", "Ga 13.615 3.892 2.305", "Ga 2.771 5.432 11.614", "Ga 2.027 13.626 13.273", "Ga 6.514 1.921 10.202", "Ga 3.147 0.425 7.498", "Ga 2.111 5.208 8.885", "Ga 5.250 0.360 3.824", "Zn 3.229 11.978 5.910", "Zn 12.723 0.431 2.985", "Zn 7.772 12.747 5.045", "Zn 9.091 8.540 9.102", "Zn 7.708 9.970 2.396", "Zn 3.480 1.056 10.600", "Zn 2.708 6.409 6.640", "Zn 12.566 12.118 0.780", "Zn 12.331 2.093 10.990", "Zn 5.784 2.116 7.264", "Zn 3.435 8.153 9.627", "Zn 1.575 2.832 12.063", "Zn 9.649 3.349 10.163", "Zn 7.235 1.289 12.940", "Zn 8.703 0.888 8.002", "Zn 4.753 1.027 0.871", "Zn 7.013 12.719 1.010", "Zn 5.613 4.174 1.955", "Zn 10.060 8.503 3.508", "Zn 8.357 8.717 11.914", "Zn 8.117 4.825 3.230", "Zn 7.604 2.421 4.921", "Zn 0.879 2.234 8.806", "Zn 8.956 5.785 11.307", "O 6.057 5.575 7.683", "O 3.455 2.277 12.082", "O 2.023 9.071 10.588", "O 2.171 7.138 8.388", "O 2.462 1.165 9.004", "O 10.035 4.911 3.492", "O 4.314 12.726 7.382", "O 8.055 11.051 4.044", "O 6.319 8.625 11.779", "O 5.613 2.960 9.023", "O 6.757 3.363 6.224", "O 8.781 13.356 1.782", "O 3.519 4.829 7.646", "O 8.623 2.188 0.447", "O 5.355 11.189 11.857", "O 7.567 6.061 12.722", "O 4.384 5.019 12.777", "O 10.953 0.876 11.242", "O 2.562 7.032 0.343", "O 4.065 1.696 6.521", "O 12.995 9.023 10.995", "O 11.955 0.131 0.293", "O 9.750 12.930 4.927", "O 9.334 9.863 7.670", "O 0.848 1.241 12.949", "O 6.543 2.791 11.885", "O 12.378 4.862 1.334", "O 3.025 0.275 1.008", "O 3.149 7.448 3.494", "O 3.713 1.400 3.679", "O 1.536 4.571 2.108", "O 5.719 7.747 0.406", "O 11.483 3.171 9.358", "O 0.240 2.883 10.575", "O 11.880 10.534 13.748", "O 1.164 5.869 10.507", "O 6.481 8.685 5.559", "O 1.450 2.601 5.458", "O 0.646 13.765 3.825", "O 9.572 4.007 12.048", "O 9.837 10.065 2.306", "O 11.920 3.824 6.439", "O 6.967 5.841 4.489", "O 9.588 7.583 10.779", "O 12.001 5.398 11.472", "O 10.235 1.469 7.015", "O 7.683 7.501 8.399", "O 6.784 0.577 4.791", "O 1.925 13.355 6.400", "O 5.918 13.686 13.378", "O 5.955 5.675 10.180", "O 8.395 1.797 9.870", "O 8.640 0.081 12.315", "O 9.102 8.242 5.060", "O 11.962 2.593 13.016", "O 11.826 7.905 13.129", "O 12.617 6.824 9.219", "O 11.084 7.556 2.289", "O 4.001 4.141 4.634", "O 13.316 1.503 7.555", "O 4.961 8.957 8.848", "O 7.390 11.796 6.729", "O 0.853 9.439 13.602", "O 6.846 0.610 7.830", "O 6.105 0.362 2.183", "O 7.075 3.148 3.089", "O 11.932 12.504 2.611", "O 1.472 5.755 5.370", "O 3.188 13.246 11.905", "O 3.482 9.773 0.107", "O 3.364 10.307 5.056", "O 8.642 8.437 0.018", "O 4.451 7.004 6.063", "O 4.068 5.354 1.910", "O 8.284 9.958 10.361", "O 5.422 2.804 0.591", "O 4.165 12.599 3.940", "O 0.643 4.256 8.146", "O 6.552 11.803 9.266", "O 8.865 4.977 9.516", "O 7.685 7.999 2.595", "O 9.880 5.402 0.605", "O 1.765 4.564 12.944", "O 12.096 1.305 4.732", "O 3.642 7.130 11.395", "O 3.287 4.423 10.152", "O 9.481 13.152 9.099", "O 9.453 2.054 4.240", "O 6.801 10.863 0.986", "O 13.030 4.181 4.009", "O 13.357 2.079 1.925", "O 0.905 12.262 0.128", "O 4.872 9.465 2.823", "O 5.414 0.448 10.529", "O 7.255 5.352 1.494", "O 2.363 11.362 2.305"], "greatest_shear_stress_from_being_held_cubic_GPa": 1.3}, "network_in_r²SCAN": {"percent_of_atoms_by_their_number_of_bonds": {"In": {"5": 88, "6": 12}, "Ga": {"4": 83, "5": 17}, "Zn": {"3": 4, "4": 96}, "O": {"3": 69, "4": 31}}, "bonds'_quartiles_Å": {"In–O": [2.088, 2.131, 2.196], "Ga–O": [1.837, 1.862, 1.899], "Zn–O": [1.92, 1.976, 2.025]}, "percent_of_linked_polyhedra_that_share": {"a corner": 80, "an edge": 20, "a face": 0}, "radius_of_a_cell's_widest_void_to_the_nuclei_Å": 4.1, "Bragg_strength": 0.14, "percent_of_crystal-like_atoms": 2, "mean_Bader_charges_e": {"In": 1.93, "Ga": 1.93, "Zn": 1.31, "O": -1.29}}, "edge_states_in_HSE06": {"highest_filled": {"atoms_that_it_is_spread_over": 3, "percent_on": {"In": 2, "Ga": 1, "Zn": 8, "O": 89}}, "lowest_empty": {"atoms_that_it_is_spread_over": 140, "percent_on": {"In": 23, "Ga": 11, "Zn": 14, "O": 52}}}, "warnings_on_these_values": ["permittivities: soft_polar_mode"], "values": {"gap, in eV": {"r²SCAN": 1.6, "TASK": 2.6, "HSE06": 2.72, "HISS": 3.61, "DD-PBE0": 4.27, "DD-RSH-CAM": 5.02, "G₀W₀ on r²SCAN": 3.25}, "valence edge against a reference at the O atoms, in eV": {"r²SCAN": -10.23, "TASK": -10.73, "HSE06": -11.07, "HISS": -12.11, "DD-PBE0": -12.13, "DD-RSH-CAM": -12.92}, "conduction edge against a reference at the O atoms, in eV": {"r²SCAN": -8.64, "TASK": -8.14, "HSE06": -8.35, "HISS": -8.5, "DD-PBE0": -7.86, "DD-RSH-CAM": -7.9}, "electron's effective mass, in m₀": {"r²SCAN": 0.308, "TASK": 0.372, "HSE06": 0.329}, "optical permittivity ε∞": {"r²SCAN": 3.38, "DD-PBE0": 2.98}, "ions' part of the static permittivity": {"r²SCAN": 5.3}, "density, in g/cm³": {"r²SCAN": 4.79}, "mean In–O bond, in Å": {"r²SCAN": 2.154}, "mean Ga–O bond, in Å": {"r²SCAN": 1.873}, "mean Zn–O bond, in Å": {"r²SCAN": 1.982}, "mean number of bonds of In": {"r²SCAN": 5.12}, "mean number of bonds of Ga": {"r²SCAN": 4.17}, "mean number of bonds of Zn": {"r²SCAN": 3.96}, "mean number of bonds of O": {"r²SCAN": 3.31}}, "ageing_in_r²SCAN": {"trials": 470, "of_which_lowered_the_cell": 10, "lower_forms_taken": 6, "each_cell's_fall_in_energy_eV": [0.93], "like_trials_afterwards_at_random_sites": 24, "falls_of_over_0.04_eV_in_those": []}, "note_on_the_runs": "A run of the ageing, or of its test, holds dozens to hundreds of relaxations, of which only the longest gives the steps and atoms below. A figure in a warning there is one run's.", "run_times": ["anneals by molecular dynamics, and relaxations with a learned potential, and not DFT, 7 runs (168 atoms): 103 to 1,117 s each on one shared H100.", "r²SCAN relaxation of the atoms and the volume, in our DFT code, 2 runs (168 atoms): 11 to 16 s each on one H200.", "r²SCAN relaxations that age the cell, in our DFT code, 2 runs (167 to 168 atoms): 759 to 1,213 s each on one H200.", "permittivities by perturbation theory, in r²SCAN and then DD-PBE0, in our DFT code (168 atoms): 216 s on one H200.", "single points in r²SCAN, TASK, HSE06, HISS, DD-PBE0, DD-RSH-CAM, with the search for lower states, in our DFT code (168 atoms): 213 s on one H200.", "G₀W₀ on r²SCAN, in our DFT code (168 atoms): 43 s on one H200.", "effective masses by perturbation theory, in r²SCAN, TASK and HSE06, in our DFT code (168 atoms): 30 s on one H200.", "r²SCAN relaxations that test the cell's ageing, in our DFT code (167 atoms): 104 s on one H200."]}